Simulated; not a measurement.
{"formula": "CdIrF6", "space_group": "R-3", "property": "band gap", "method": {"name": "HSE06, without phonons or spin–orbit coupling", "program": "The DFT code (and the DFT code for the ground state's spin–orbit coupling)", "known_error": "In our one test on a magnet of a 4d or 5d metal HSE06's gap was about 2 eV wider than the measured one, and in 44 magnetic insulators of 3d metals it missed by 0.7 eV on average."}, "notes": ["Spin–orbit coupling, which is left out, may change this gap.", "An atomic sphere holds only a third to three quarters of a 4d or 5d ion's spin.", "The remaining notes are on the crystal's structure and ground state.", "The magnetic orders were compared without spin–orbit coupling, which is strong on Ir, and can change which is lowest.", "r²SCAN can choose the wrong magnetic order, or give one to a crystal that really has none."], "caution": "The crystal's structure or ground state is in some doubt; see the notes after the results.", "values": {"band_gap_eV": 2.08, "gap_type": "direct", "valence_top_at": "Γ", "conduction_bottom_at": "Γ", "least_direct_gap_eV": 2.08, "band_gap_with_spin_orbit_eV": null, "sizes_of_the_largest_moments_within_atomic_spheres_μB": {"Ir": 0.55}}, "structure": {"cell": {"a": 5.143, "c": 14.626}, "sites": [["Cd", "3a", 0, 0, 0], ["Ir", "3b", 0, 0, 0.5], ["F", "18f", -0.0081, 0.3008, 0.5784]], "relaxed_in": "r²SCAN", "starting_structure": "a calculated one, made by putting other elements into a structure from the Materials Project or the Crystallography Open Database and relaxing it with the learned potential PET-OMat"}, "ground_state": {"method": "r²SCAN", "program": "The DFT code, and the DFT code for spin–orbit coupling, in r²SCAN's locally collinear form", "energy_above_hull_meV_per_atom": 0, "band_gap_eV": 0.47, "band_gap_with_spin_orbit_eV": 0.68, "magnetic_order": "ferromagnetic", "kind_of_order_is_decided_in_this_method": false}, "notes_on_the_results": {"notes": ["Both edges belong to the minority spin.", "HSE06 with spin–orbit coupling isn't set up here for magnets. The change that the coupling makes in r²SCAN would leave a gap of 2.29 eV, but what it does to this partly filled shell there needn't hold in HSE06.", "The remaining notes are on the crystal's structure and ground state.", "The magnetic order is undecided, since the lowest states are too close to rank with confidence.", "The gap depends on the order: in r²SCAN and on the same k-points, another state, with opposed spins and no net moment, has a gap that is 0.09 eV wider.", "Spin–orbit coupling takes the ground state's largest spin moment from 0.52 to 0.06 μB.", "The two runs' gaps are 0.71 eV with the coupling and 0.50 eV without it, and the gap that is given adds that change to the ground state's own.", "With spin–orbit coupling, Ir's spin density can point many ways within each atom, and r²SCAN has no unique form for that. The run with it takes the locally collinear form, which follows the spin's direction at each point. The gap and Ir's spin can depend strongly on that choice, and on the code. The projected form, which is the DFT code's default and takes only the spin along one axis, tends to give narrower gaps, and the multicollinear form wider ones. None is known to be the most accurate."]}, "run_times": {"this_property": ["HSE06 single point (8 atoms, 4×4×4 k-mesh, spin-polarised): 10 s on 16 vCPUs (AMD EPYC)."]}}